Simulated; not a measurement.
{"formula": "CaP2O6", "space_group": "Cc", "property": "point defect", "of": {"defect": "Na on Ca's site", "site": ["Ca", "4a", 0, 0.0526, 0]}, "method": {"name": "r²SCAN supercell at one k-point, searched from several starting structures in PBEsol, corrected for its size, and set against HSE06's band edges", "program": "VASP 6.6.1, with our DFT code for the band edges and the permittivity, and pydefect 0.10.1 for the correction", "known_error": "Twenty-four acceptors' levels were 0.26 eV from measured ones on average, and mostly too deep, and localised holes were up to 0.8 eV too deep; formation energies were 0.5 eV off for Schottky and Frenkel pairs, nearly all in halides, and a like calculation of neutral oxygen vacancies was 0.8 eV off."}, "notes": ["The remaining notes are on the crystal's structure and ground state.", "A real form can lie above another if it is made at high pressure or temperature. DFT can also misrank two forms, as r²SCAN puts rutile above anatase, and hcp Co above bcc.", "The gap in r²SCAN is typically 20 to 30% too narrow, by our tests."], "caution": "Some of these results are doubtful; see the notes after them.", "values": {"host_band_gap_eV": 7.69, "stable_charges": [0, -1], "further_charges_may_be_stable": true, "transition_levels": [{"charges": "0/-1", "above_valence_band_eV": 2.02, "below_conduction_band_eV": 5.68, "kind": "hole localised at the defect"}], "formation_energy_with_fermi_level_at_valence_band_top_eV": {"0": 1.46, "-1": 3.48}, "formation_energy_with_fermi_level_in_mid_gap_eV": -0.37, "growth_for_these_energies": {"favours_the_defect": "most", "chemical_potentials_from_elements_at_0_K_eV": {"Na": -4.05, "Ca": -7.85}, "in_equilibrium_with": ["O₂ gas at 1000 K and 1 bar", "solid Ca₄P₆O₁₉ from the Materials Project", "solid NaCaP₃O₉ from the Materials Project"]}, "unpaired_electrons": {"0": 1, "-1": 0}, "capture_of_a_carrier": {"charge_before": 0, "captures": "electron", "zero_phonon_line_eV": 5.68, "relaxation_energy_eV": 1.64, "mean_phonon_energy_meV": 93, "huang_rhys_factor": 17.7, "classical_barrier_to_nonradiative_capture_eV": 2.48, "emission_peak_if_radiative_eV": 4.04, "emission_width_at_300_K_eV": 0.94}}, "structure": {"cell": {"a": 13.694, "b": 20.015, "c": 6.757, "beta": 94.62}, "sites": [["Ca", "4a", 0, 0.0526, 0], ["Ca", "4a", -0.0005, 0.432, 0.508], ["Ca", "4a", 0.2429, 0.3096, 0.5157], ["Ca", "4a", 0.2569, 0.1919, 0.9923], ["P", "4a", 0.0733, 0.2939, 0.1738], ["P", "4a", 0.0854, 0.1681, 0.6642], ["P", "4a", 0.1696, 0.0703, 0.3736], ["P", "4a", 0.1854, 0.4452, 0.8353], ["P", "4a", 0.3173, 0.445, 0.1964], ["P", "4a", 0.3497, 0.0674, 0.6288], ["P", "4a", 0.4196, 0.1774, 0.3646], ["P", "4a", 0.4368, 0.3131, 0.8367], ["O", "4a", 0.0163, 0.2299, 0.2362], ["O", "4a", 0.0295, 0.3059, 0.951], ["O", "4a", 0.0558, 0.3516, 0.3047], ["O", "4a", 0.0768, 0.146, 0.873], ["O", "4a", 0.1029, 0.0159, 0.2922], ["O", "4a", 0.109, 0.4895, 0.9065], ["O", "4a", 0.1126, 0.1048, 0.5414], ["O", "4a", 0.1565, 0.2236, 0.6451], ["O", "4a", 0.1522, 0.3902, 0.6963], ["O", "4a", 0.1785, 0.2745, 0.1696], ["O", "4a", 0.2069, 0.1196, 0.2351], ["O", "4a", 0.2505, 0.4124, 0.0183], ["O", "4a", 0.2586, 0.0347, 0.502], ["O", "4a", 0.2658, 0.4856, 0.7288], ["O", "4a", 0.3183, 0.1124, 0.7867], ["O", "4a", 0.3172, 0.4007, 0.3732], ["O", "4a", 0.3396, 0.2787, 0.8297], ["O", "4a", 0.3515, 0.2301, 0.4209], ["O", "4a", 0.4037, 0.1073, 0.4674], ["O", "4a", 0.4174, 0.0121, 0.6981], ["O", "4a", 0.4175, 0.4629, 0.1406], ["O", "4a", 0.4217, 0.1623, 0.1483], ["O", "4a", 0.4393, 0.3802, 0.745], ["O", "4a", 0.4789, 0.3134, 0.0656]], "relaxed_in": "r²SCAN", "starting_structure": "a measured one from the Crystallography Open Database"}, "ground_state": {"method": "r²SCAN", "program": "our DFT code", "energy_above_hull_meV_per_atom": 18, "magnetic_order": "none"}, "notes_on_the_results": {"notes": ["Charges from +1 to −1 were calculated, in a supercell of 144 atoms whose images lie 13.5 Å apart. There, at one mean-value k-point, away from Γ, VASP relaxed ten defect structures with PBEsol, and then, with r²SCAN, the best at each charge that the defect held. A relaxation stops, often at its first step in the second functional, once it is predicted to gain under 4 meV more in the first or 8 meV in the second, and that gain is counted. One that runs out of steps may have up to 50 meV left. The size correction (after Kumagai and Oba) uses a static permittivity of 5.8 to 13.6 by axis. Of three sites it is on the one that is lowest at a charge of −1, by 0.05 and 0.09 eV in PBEsol. Its other charges were started only there, and on another site its levels may differ. Of the four sites that Ca has, only three were calculated.", "Aligned by the mean electrostatic potential, HSE06's valence-band top lies 0.84 eV below r²SCAN's, and its conduction-band bottom 0.35 eV above r²SCAN's, whose gap is 6.50 eV with the supercell's settings. Unless it is said below, a deep level stays put while those edges move, so its depth changes by that edge's shift.", "At the level (0/−1) the hole is localised on a single O (one with 1 Na and 1 P neighbours). Its energy is taken from the orbital that it empties, in the distorted cell with that orbital filled, since r²SCAN would spread it out, and moves with the valence-band top from r²SCAN to HSE06. It isn't known whether the defect can turn positive, since no starting structure put a second hole into the first one's distortion.", "At a charge of −1, it has 7 O at 2.37 to 2.90 Å, where Ca had 7 O at 2.34 to 2.74 Å. At a charge of 0 the defect has the localised hole. 78% of its orbital is on one O, with 15% on another O nearby. The first O's bond to P, of 1.47 Å, lengthens by 0.08 Å, and its bond to Na, of 2.37 Å, lengthens by 0.40 Å. The O moves 0.18 Å relative to those neighbours.", "These energies put the crystal 2 meV per atom above its competing phases of other formulas, which is within the functional's error, so it is taken as level with them, which narrows the chemical potentials' range or fixes them.", "At a charge of 0 the defect can capture an electron from the conduction-band bottom, which frees 5.68 eV. The atoms then move, by 3.0 amu^½ Å in mass-weighted distance, and give 1.64 eV to phonons, so the emission peaks at 4.04 eV. Of that relaxation, 0.40 eV is the correction for the cell's size, mostly for the ions' polarisation beyond it. The motion and its forces are only those within the cell. By the forces that set off that motion, the phonons' mean energy is 93 meV, and so the Huang–Rhys factor is 18. That makes the band 0.92 eV wide at half its height in the cold, and 0.94 eV at 300 K. The two states' parabolas cross 2.5 eV up, which is the classical barrier to capture without light. Any error in HSE06's gap passes into these energies. Stiff modes rule the phonons' mean energy, so the Huang–Rhys factor is a lower bound. The electron is taken from its band's edge, though by this method it first traps itself in this crystal, by 1.93 eV, which would lower the zero-phonon line by as much. In our tests in GaN, this method's emission peaks were 0.15 to 0.9 eV too low.", "By this method a hole also traps itself in the perfect crystal, by 1.01 eV, so no more than the rest of its depth binds it to the defect.", "O₂ is taken as no richer than at 1000 K and 1 bar, and all else is at 0 K. With the Fermi level less than 4.22 eV below the conduction-band bottom its energy is below zero, so it would form until it had pushed the Fermi level back.", "Only the nearest neighbours are listed, so longer bonds may be left out. HSE06 often makes so wide a gap too narrow, by a few tenths of an eV or, in the widest, by over 2 eV, so levels may lie further from one edge or both than is given, and one just inside the true gap may be missed. The edges' error also passes into the formation energies of charged states, and of those with a shallow or localised carrier.", "The remaining notes are on the crystal's structure and ground state.", "The crystal lies 18 meV per atom above another structure of this formula, a measured one (COD 4000621) in space group Cc too but with its atoms arranged differently."]}, "run_times": {"this_property": ["Our DFT code, r²SCAN single point (72 atoms, 12 k-points): 14 s on 16 vCPUs (AMD EPYC).", "Our DFT code, HSE06 single point with band energies (72 atoms, 6 k-points, bands at 1 k-point): 6.5 min on 32 vCPUs (AMD EPYC).", "Our DFT code, r²SCAN single point with band energies (72 atoms, 24 k-points, bands at 4 k-points): 42 s on 16 vCPUs (AMD EPYC).", "Our DFT code, r²SCAN DFPT Γ-point phonons, permittivity and Born charges with their ground state (72 atoms, 12 k-points, further k-points of its own for the field's response): 9.6 min on 16 vCPUs (AMD EPYC).", "pydefect, finite-size charge corrections, 16 runs: 2 to 3 s each on 4 vCPUs, summing to 37 s.", "Its runs, timed or not, include those on the perfect crystal, and any on an element, but not those behind its hull of competing phases."]}}